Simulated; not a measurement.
{"formula": "MgPt3", "space_group": "Cmmm", "property": "plasma frequency and Fermi velocity", "method": {"name": "r²SCAN", "program": "The DFT code and BoltzTraP2 26.3.1", "known_error": "In our tests on 28 metals, its plasma frequencies missed the measured ones by 13% in the median and were mostly too high, most of all in the magnets Fe and FeSn, at 1.7 and 2.6 times the measured."}, "notes": ["BoltzTraP2 interpolated the bands from 3744 irreducible k-points. The sums over the Fermi surface are at 300 K, without spin–orbit coupling. The plasma frequency is Drude's, unscreened. All electrons are taken to have one mean free path λ, which isn't calculated. Correlations that make electrons heavier are left out."], "structure": {"cell": {"a": 5.622, "b": 7.609, "c": 2.853}, "sites": [["Mg", "2a", 0, 0, 0], ["Pt", "2b", 0.5, 0, 0], ["Pt", "4f", 0.25, 0.25, 0.5]], "relaxed_in": "r²SCAN", "starting_structure": "a calculated one from the Alexandria database"}, "values": {"plasma_frequency_eV": 7.05, "rms_fermi_velocity_1e5_m_per_s": 6.37, "resistivity_times_mean_free_path_1e-16_ohm_m2": 6.88, "lowest_plasma_frequency_eV": 6.51, "highest_plasma_frequency_eV": 7.94, "resistivity_times_mean_free_path_along_best_axis_1e-16_ohm_m2": 5.39, "resistivity_times_mean_free_path_along_worst_axis_1e-16_ohm_m2": 8.66}, "ground_state": {"method": "r²SCAN", "program": "dft", "energy_above_hull_meV_per_atom": 54, "magnetic_order": "none"}, "notes_on_the_results": {"notes": ["The plasma frequency is 7.94 eV along c, 6.61 along a and 6.51 along b, with a root mean square of 7.05. On their own k-mesh, these sums have 0.71 states per eV and atom at the Fermi level.", "The resistivity times λ is 5.39 × 10⁻¹⁶ Ω m² along c, 7.40 along a and 8.66 along b, with a harmonic mean of 6.88.", "The remaining notes are on the crystal's structure and ground state.", "The crystal lies 54 meV per atom above another structure of this formula, one from the Materials Project in space group Pm-3m."]}, "run_times": {"this_property": ["r²SCAN single point with band energies, 5 runs (4 atoms, 686 k-points): from 13 s (bands at 198 k-points) to 23 s (bands at 320 k-points) on 4 vCPUs (Intel Xeon), summing to 83 s.", "r²SCAN single point with band energies, 3 runs (4 atoms, 686 k-points): from 8 s (bands at 1,872 k-points) to 12 s (bands at 1,377 k-points) on 16 vCPUs (Intel Xeon), summing to 30 s.", "BoltzTraP2, band interpolation and Boltzmann transport, 3 runs (4 atoms): from 16 s (7 bands, 480 irreducible k-points) to 19 s (6 bands, 1,377 irreducible k-points) on 4 vCPUs (Intel Xeon), summing to 52 s.", "BoltzTraP2, band interpolation and Boltzmann transport (4 atoms, 7 bands, 3,744 irreducible k-points): 73 s on 32 vCPUs (Intel Xeon).", "Together these used 56 vCPU-minutes."]}}